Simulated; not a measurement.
{"formula": "C14H18N4Se2", "space_group": "P-1", "property": "orbital make-up of the electronic states", "method": {"name": "r²SCAN+rVV10, with Löwdin's projections of the states", "program": "our DFT code", "known_error": "In our tests on 61 crystals, our DFT code and VASP agreed within 0.05 eV on a centre and 1 point on a share nine times in ten, but another choice of orbitals often changes a share by 10 to 60% of itself, and typically moves a centre by 0.1 eV, or by 0.3 for an early metal's d and 0.7 for a metal's p."}, "notes": ["Our DFT code projects the states on free atoms' orbitals, made orthogonal by Löwdin's method, and our own script averages over energy, so counts and shares are approximate.", "A shell's centre is the mean energy of the middle 80% of its filled states, over all its element's atoms, and its marks are the means around their 10% and 90% points. Its count includes its share of the bonds, so a formally empty shell has one too.", "What a shell has below the lowest energy that is counted, as in the 2s bands of N, O and F, is left out, so its count can be short.", "Energies are from the valence-band top, and states are counted down to −12 eV. A shell may have gaps between its marks, so its centre is a mean and needn't be a level. Weight in a distant band can pull a mark far out, and the centre too.", "The shares of the highest filled and the lowest empty state are means over any states that are degenerate with them. Those within 0.3 eV can differ, since a flatter band nearby can outweigh that state.", "The rest of the states lies in shells that aren't named, such as most elements' outer s, or in no orbital, as between the atoms.", "These states are calculated without spin–orbit coupling, which would split Se 4p.", "The remaining notes are on the crystal's structure and ground state.", "In a crystal of molecules, the gap in r²SCAN+rVV10 was typically 35 to 45% narrower than by G₀W₀ in our tests."], "caution": "The crystal's structure or ground state is in some doubt; see the notes after the results.", "structure": {"cell": {"a": 8.406, "b": 8.504, "c": 10.561, "alpha": 88.05, "beta": 72.48, "gamma": 86.99}, "sites": [["C", "2i", -0.0583, 0.2201, 0.0228], ["C", "2i", -0.0119, 0.4086, 0.8421], ["C", "2i", 0.1252, 0.6823, 0.061], ["C", "2i", 0.0847, 0.2121, 0.3902], ["C", "2i", 0.0534, 0.0219, 0.7028], ["C", "2i", 0.1107, 0.9558, 0.2969], ["C", "2i", 0.0774, 0.7806, 0.6159], ["C", "2i", 0.1861, 0.0748, 0.3459], ["C", "2i", 0.1102, 0.2209, 1.0082], ["C", "2i", 0.1547, 0.394, 0.8354], ["C", "2i", 0.3548, 0.5736, 0.1364], ["C", "2i", 0.399, 0.7903, 0.9637], ["C", "2i", 0.4056, 0.1756, 0.4211], ["C", "2i", 0.4531, 0.9258, 0.2943], ["H", "2i", 0.0518, 0.5134, 0.2266], ["H", "2i", 0.1368, 0.8515, 0.8992], ["H", "2i", 0.1311, 0.3106, 0.4283], ["H", "2i", 0.1111, 0.1146, 0.7396], ["H", "2i", 0.1777, 0.8463, 0.2613], ["H", "2i", 0.1611, 0.1485, 0.0749], ["H", "2i", 0.3238, 0.4518, 0.128], ["H", "2i", 0.3039, 0.6062, 0.2412], ["H", "2i", 0.351, 0.9114, 0.9884], ["H", "2i", 0.4101, 0.7724, 0.8592], ["H", "2i", 0.3315, 0.1765, 0.526], ["H", "2i", 0.3984, 0.2949, 0.3802], ["H", "2i", 0.4471, 0.9011, 0.1951], ["H", "2i", 0.4196, 0.82, 0.357], ["H", "2i", 0.4898, 0.5809, 0.108], ["H", "2i", 0.5224, 0.7757, 0.9773], ["H", "2i", 0.4185, 0.0488, 0.7142], ["H", "2i", 0.4641, 0.8539, 0.5871], ["N", "2i", 0.1511, 0.8928, 0.6589], ["N", "2i", 0.2908, 0.6772, 0.0496], ["N", "2i", 0.2201, 0.305, 0.915], ["N", "2i", 0.3462, 0.0623, 0.3482], ["Se", "2i", 0.2072, 0.5903, 0.5446], ["Se", "2i", 0.3266, 0.5077, 0.7073]], "relaxed_in": "r²SCAN+rVV10", "starting_structure": "a measured one from the Crystallography Open Database"}, "values": {"filled_shells": {"C 2p": {"electrons_per_atom": 2.8, "centre_eV": -5.41, "lower_mark_eV": -8.9, "upper_mark_eV": -1.8}, "H 1s": {"electrons_per_atom": 0.7, "centre_eV": -5.79, "lower_mark_eV": -9.2, "upper_mark_eV": -3.1}, "N 2p": {"electrons_per_atom": 3.3, "centre_eV": -4.22, "lower_mark_eV": -8.9, "upper_mark_eV": -0.3}, "Se 4p": {"electrons_per_atom": 3.9, "centre_eV": -2.6, "lower_mark_eV": -5.9, "upper_mark_eV": -0.5}}, "shares_within_0.3_eV_of_the_valence_band_top_percent": {"N 2p": 50, "C 2p": 30, "Se 4p": 9, "H 1s": 9, "the rest": 2}, "shares_within_0.3_eV_of_the_conduction_band_bottom_percent": {"Se 4p": 62, "C 2p": 18, "N 2p": 6, "H 1s": 1, "the rest": 13}, "shares_of_the_highest_filled_state_percent": {"N 2p": 44, "C 2p": 29, "Se 4p": 16, "H 1s": 8, "the rest": 2}, "shares_of_the_lowest_empty_state_percent": {"Se 4p": 61, "C 2p": 20, "N 2p": 3, "H 1s": 2, "the rest": 14}}, "ground_state": {"method": "r²SCAN+rVV10", "program": "our DFT code", "energy_above_hull_meV_per_atom": 187, "magnetic_order": "none"}, "notes_on_the_results": {"notes": ["The remaining notes are on the crystal's structure and ground state.", "The crystal's relaxation moved far from the starting structure.", "Its volume ends 6% smaller than in the measured structure from which it began. The calculation leaves out thermal and zero-point expansion."]}, "run_times": {"this_property": ["Our DFT code, r²SCAN+rVV10 single point with density of states (76 atoms, 3×3×3 k-mesh, 294-point k-mesh for the density of states): 4.3 min on 16 vCPUs (Intel Xeon)."]}}